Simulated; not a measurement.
{"formula": "Nb4InAlC2", "space_group": "P-6m2", "property": "Bader charges", "method": {"name": "r²SCAN, with Bader's analysis of the density", "program": "our DFT code", "known_error": "In our tests on over 100 crystals, our DFT code's and VASP's mean charges of an element differed by 0.01 e in the median, and by about 0.3 e at most, in perchlorates, where our DFT code's match a calculation with all the electrons."}, "notes": ["Sites are numbered by element in the order of the structure's list, and are given only where an element's atoms differ by 0.05 e or more.", "A Bader charge is not an oxidation state: in a salt it's usually smaller, and in an alloy it also counts how the atoms share the space.", "Our own script averages the atoms' charges, and gives any maximum of the density on a bond between two like atoms of a non-metal or metalloid to those atoms.", "Electrons between the atoms, as in an electride, count as an atom's unless the density has a maximum there."], "structure": {"cell": {"a": 3.142, "c": 14.216}, "sites": [["Nb", "2g", 0, 0, 0.3428], ["Nb", "2h", "1/3", "2/3", 0.1713], ["In", "1a", 0, 0, 0], ["Al", "1d", "1/3", "2/3", 0.5], ["C", "2i", "2/3", "1/3", 0.2565]], "relaxed_in": "r²SCAN", "starting_structure": "a calculated one, made by putting other elements into a structure from the Materials Project or the Crystallography Open Database and relaxing it with the learned potential PET-OMat"}, "values": {"mean_charges_e": {"Nb": 1.14, "In": -0.51, "Al": -0.31, "C": -1.86}, "charges_of_unlike_sites_e": {"Nb1": 1.08, "Nb2": 1.19}, "mean_basin_volumes_Å3": {"Nb": 14.5, "In": 22.5, "Al": 18.5, "C": 11.2}}, "ground_state": {"method": "r²SCAN", "program": "our DFT code", "energy_above_hull_meV_per_atom": 6, "magnetic_order": "none"}, "run_times": {"this_property": ["Our DFT code, r²SCAN single point with Bader charges (8 atoms, 1,024 k-points): 28 s on 4 vCPUs (AMD EPYC)."]}}